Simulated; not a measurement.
{"formula": "LaSbO4", "space_group": "P2_1/c", "property": "point defect", "of": {"defect": "Sb on La's site"}, "method": {"name": "DD-RSH-CAM supercell at one k-point, with the atoms held where r²SCAN left them after a search in PBEsol, and corrected for its size", "program": "Our DFT code for the hybrid's energies, with VASP 6.6.1 for the search and the defect's orbitals, our DFT code for the band gap and the permittivities, and pydefect 0.10.1 for the correction", "known_error": "This sort of defect wasn't checked systematically, but donors' levels deeper than 0.1 eV were 0.4 eV from measured ones on average, and anion vacancies' 0.2 eV. Those checks against measurement, and any on this hybrid's levels in the notes, took its energies from VASP, and weren't repeated with our DFT code's, which are used here."}, "notes": ["Charges from +2 to 0 were calculated, in a supercell of 96 atoms whose images lie 10.8 Å apart. There, at one mean-value k-point, away from Γ, VASP relaxed eleven defect structures with PBEsol, and then, with r²SCAN, the best at each charge that the defect held. A relaxation stops, often at its first step in the second functional, once it is predicted to gain under 4 meV more in the first or 8 meV in the second, and that gain is counted. One that runs out of steps may have up to 50 meV left. The size correction (after Kumagai and Oba) uses a static permittivity of 12.4 to 18.3 by axis.", "Only the nearest neighbours are listed, so longer bonds may be left out.", "In our tests on nine oxides of Zn, Cd or main-group metals, DD-RSH-CAM's gap was always wider than the measured one, by 0.7 eV on average. So this gap may be too wide, and levels may lie nearer one edge or both than is given.", "The remaining notes are on the crystal's structure and ground state.", "The gap in r²SCAN is typically 20 to 30% too narrow, by our tests."], "caution": "Some of these results are doubtful; see the notes after them.", "structure": {"cell": {"a": 5.421, "b": 5.095, "c": 13.672, "beta": 109.52}, "sites": [["La", "4e", 0.1553, 0.1994, 0.1638], ["Sb", "4e", 0.4189, 0.2485, 0.4306], ["O", "4e", 0.0877, 0.1244, 0.333], ["O", "4e", 0.2563, 0.5638, 0.4722], ["O", "4e", 0.3632, 0.0714, 0.5552], ["O", "4e", 0.4948, 0.1045, 0.8136]], "relaxed_in": "r²SCAN", "starting_structure": "a calculated one from the Materials Project"}, "values": {"host_band_gap_eV": 6.55, "stable_charges": [2, 0], "further_charges_may_be_stable": true, "transition_levels": [{"charges": "+2/0", "above_valence_band_eV": 3.16, "below_conduction_band_eV": 3.39}]}, "ground_state": {"method": "r²SCAN", "program": "our DFT code", "energy_above_hull_meV_per_atom": 0, "magnetic_order": "none"}, "notes_on_the_results": {"notes": ["VASP then ran DD-RSH-CAM on three of the defect's structures and on the perfect cell, with the atoms held. Those are the states that were stable in r²SCAN or might become so, and the hybrid hasn't tested any other charge. The valence-band top is the perfect cell's highest level, moved by r²SCAN's step from its k-point to the true top, and the gap of 6.6 eV is DD-RSH-CAM's by our DFT code. These values leave out spin–orbit coupling, which hardly changes the ground state's gap. DD-RSH-CAM's share of exact exchange falls from 100% at short range to 27% at long range, which is the inverse of the crystal's electronic permittivity, and is half way between at 0.3 Å. Our DFT code then ran each of VASP's DD-RSH-CAM supercells again, with its own PAW files, starting from VASP's spins, and sought no other spin. The hybrid's energies and forces, the potentials for its size corrections and the perfect cell's levels are all our DFT code's. VASP's runs give only the shapes and heights of the defect's orbitals, which decide whether a state counts, and the atoms' shares of the spin.", "As the Fermi level rises through the gap, the defect's charge goes from +2 to 0. (+2/0) lies 3.16 eV above the valence-band top and 3.39 eV below the conduction-band bottom. It takes more than one electron at once (negative U), and there the charge +1 lies 0.55 eV higher. No negative state was found to be stable in the gap.", "Counting from the valence-band top, the study from r²SCAN's energies, in HSE06's gap of 5.0 eV, has (+2/0) at 2.14 eV. That puts (+2/0) 2.82 eV below HSE06's conduction-band bottom.", "At a charge of +2, it has 6 O at 2.02 to 2.12 Å, where La had 6 O at 2.39 to 2.54 Å, and lies 0.3 Å off the site. At a charge of 0, it has 4 O at 2.06 to 2.31 Å, where La had 6 O at 2.39 to 2.54 Å (of which 2 O are now 2.88 Å away), and lies 0.3 Å off the site.", "At a charge of +2, DD-RSH-CAM leaves a force of 0.9 eV/Å, net of any in the perfect cell, on an atom, so that state might gain up to some tenths of an eV by relaxing.", "No run was made at a negative charge, since the search stops where PBEsol shows no level of the defect's own for more electrons, so such a state isn't ruled out.", "The remaining notes are on the crystal's structure and ground state.", "Only estimates put some other structures of this formula higher, so one may still be lower. They rest partly on a stored DFT result in ABINIT's r²SCAN, shifted by a fit to the scale of our DFT code's r²SCAN, and partly on a structure that a learned potential relaxed, and DFT didn't."]}, "run_times": {"this_property": ["Our DFT code, r²SCAN DFPT permittivity and Born charges with their ground state (24 atoms, 32 k-points, further k-points of its own for the field's response): 30 s on 16 vCPUs (AMD EPYC).", "Our DFT code, RPA@r²SCAN dielectric matrix at one q-point with its ground state (24 atoms, 4 k-points, 1,485 empty bands, 150 eV screening cutoff): 75 s on 16 vCPUs (AMD EPYC).", "Our DFT code, DD-RSH-CAM single point (24 atoms, 18 k-points): 2.1 min on 16 vCPUs (AMD EPYC).", "Our DFT code, r²SCAN single point (24 atoms, 32 k-points): 17 s on 4 vCPUs (AMD EPYC).", "Our DFT code, HSE06 single point (24 atoms, 18 k-points): 1.7 min on 16 vCPUs (AMD EPYC).", "Our DFT code, r²SCAN single point with band energies (24 atoms, 60 k-points, bands at 4 k-points): 11 s on 16 vCPUs (AMD EPYC).", "Our DFT code, r²SCAN DFPT Γ-point phonons, permittivity and Born charges with their ground state (24 atoms, 32 k-points, further k-points of its own for the field's response): 80 s on 16 vCPUs (AMD EPYC).", "pydefect, finite-size charge corrections, 12 runs: 2 to 3 s each on 4 vCPUs, summing to 29 s.", "Our DFT code, DD-RSH-CAM single point of a supercell, 4 runs (96 atoms, 1 k-point): from 4.3 min to 41 min (spin-polarised) on 4 vCPUs (Intel Xeon), summing to 67 min.", "Its runs, timed or not, include those on the perfect crystal, and the semilocal search for the defect's structures."]}}